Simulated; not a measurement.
{"formula": "Bi2CuRuO6", "space_group": "P2_1/c", "property": "effective masses", "method": {"name": "r²SCAN without spin–orbit coupling or phonons, as the bare bands' conductivity masses, averaged over each edge's carriers at 300 K", "program": "The DFT code and BoltzTraP2 26.3.1", "known_error": "Our tests don't cover masses that fail their checks, or that are from a gap under 0.1 eV."}, "notes": ["Carrier masses, by BoltzTraP2 on the DFT code's bands in r²SCAN without spin–orbit coupling, whose gap is 0.08 eV. They are averaged over the carriers in all of a band edge's valleys at 300 K, with one relaxation time. Below, k is in the reciprocal axes of the conventional cell. The figures in these notes are only a guide, and aren't given as values.", "The remaining notes are on the crystal's structure and ground state.", "r²SCAN binds monovalent Cu in oxides too weakly against divalent Cu and the metal, by about 0.1 eV for each Cu atom in our test against measurement. So it makes Cu₂O unstable against CuO and Cu, though the real one is stable.", "The magnetic orders were compared without spin–orbit coupling, which is strong on Ru, and can change which is lowest.", "r²SCAN can choose the wrong magnetic order, or give one to a crystal that really has none."], "caution": "Some of these results are doubtful; see the notes after them.", "structure": {"cell": {"a": 5.488, "b": 6.019, "c": 9.404, "beta": 126.84}, "sites": [["Bi", "4e", 0.2319, 0.0692, 0.7371], ["Cu", "2a", 0, 0, 0], ["Ru", "2d", 0.5, 0, 0.5], ["O", "4e", 0.1472, 0.1658, 0.4706], ["O", "4e", 0.2681, 0.7271, 0.4394], ["O", "4e", 0.3548, 0.0389, 0.2463]], "relaxed_in": "r²SCAN", "starting_structure": "a calculated one from the Alexandria database"}, "values": {"electron_mass_mₑ": null, "hole_mass_mₑ": null}, "ground_state": {"method": "r²SCAN", "program": "dft", "energy_above_hull_meV_per_atom": 81, "magnetic_order": "antiferromagnetic"}, "notes_on_the_results": {"notes": ["Electrons, whose edge lies at a point near k = (0.1, 0, 0.09): 1.77 mₑ along c, 2.12 along b and 2.89 normal to the bc plane, with a harmonic mean of 2.17. Their density-of-states mass, with all bands and valleys, is 3.48 mₑ. At the edge's own wavevector, the next band of its spin lies 0.63 eV higher. Among the states within 0.1 eV of the edge, that vertical distance falls to about 0.45 eV.", "Holes, whose edge lies at a point near k = (0.39, 0.09, 0.06): 1.36 mₑ at 16° from c, 4.65 at 16° from the normal to the bc plane and 9.77 along b, with a harmonic mean of 2.84. Their density-of-states mass, with all bands and valleys, is 5.65 mₑ. At the edge's own wavevector, the next band of its spin lies 0.69 eV lower. Among the states within 0.1 eV of the edge, that vertical distance falls to about 0.19 eV.", "With a gap under 0.1 eV the masses are unsure, since a slight error in the levels could close it, or change a light mass greatly.", "The remaining notes are on the crystal's structure and ground state.", "Without a U, the gap in r²SCAN of a compound with moments on an open d shell can be several times too narrow."]}, "run_times": {"this_property": ["r²SCAN single point with band energies, 6 runs (20 atoms, 144 k-points, spin-polarised): from 28 s (bands at 2 k-points) to 73 s (bands at 320 k-points) on 16 vCPUs (AMD EPYC), summing to 5.2 min.", "BoltzTraP2, band interpolation and Boltzmann transport (20 atoms, 6 bands, 617 irreducible k-points): 9 s on 4 vCPUs (AMD EPYC).", "Together these used 85 vCPU-minutes."]}}